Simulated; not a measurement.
{"formula": "Ga4SnS7", "space_group": "Pmn2_1", "property": "Bader charges", "method": {"name": "r²SCAN, with Bader's analysis of the density", "program": "our DFT code", "known_error": "In our tests on over 100 crystals, our DFT code's and VASP's mean charges of an element differed by 0.01 e in the median, and by about 0.3 e at most, in perchlorates, where our DFT code's match a calculation with all the electrons."}, "notes": ["Sites are numbered by element in the order of the structure's list, and are given only where an element's atoms differ by 0.05 e or more.", "A Bader charge is not an oxidation state: in a salt it's usually smaller, and in an alloy it also counts how the atoms share the space.", "Our own script averages the atoms' charges, and gives any maximum of the density on a bond between two like atoms of a non-metal or metalloid to those atoms.", "The values leave out spin–orbit coupling.", "The remaining notes are on the crystal's structure and ground state.", "The gap in r²SCAN is typically 20 to 30% too narrow, by our tests."], "caution": "The crystal's structure or ground state is in some doubt; see the notes after the results.", "values": {"mean_charges_e": {"Ga": 1.32, "Sn": 1.11, "S": -0.91}, "charges_of_unlike_sites_e": {"S1": -0.94, "S2": -0.91, "S3": -0.88, "S4": -0.93}, "mean_basin_volumes_Å3": {"Ga": 12.4, "Sn": 30.7, "S": 29.2}}, "structure": {"cell": {"a": 14.922, "b": 6.37, "c": 6.007}, "sites": [["Ga", "4b", 0.1233, 0.1581, 0], ["Ga", "4b", 0.2464, 0.6798, 0.007], ["Sn", "2a", 0, 0.4801, 0.5355], ["S", "2a", 0, 0.3497, 0.1034], ["S", "4b", 0.1194, 0.1796, 0.6155], ["S", "4b", 0.121, 0.8293, 0.121], ["S", "4b", 0.2491, 0.6681, 0.6195]], "relaxed_in": "r²SCAN", "starting_structure": "a calculated one from the Alexandria database"}, "ground_state": {"method": "r²SCAN", "program": "our DFT code", "energy_above_hull_meV_per_atom": 11, "magnetic_order": "none"}, "notes_on_the_results": {"notes": ["The remaining notes are on the crystal's structure and ground state.", "The crystal lies 11 meV per atom above another structure of this formula, a measured one (COD 4001920) in space group Pc."]}, "run_times": {"this_property": ["Our DFT code, r²SCAN single point with Bader charges (24 atoms, 72 k-points): 32 s on 16 vCPUs (AMD EPYC)."]}}